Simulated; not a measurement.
{"material": "amorphous SiO₂/largely crystalline HfO₂ with an oxide layer of 50% P and 50% W", "family": "dipole layers between amorphous silica and largely crystalline hafnia", "design": {"dopant": "W", "codopant": "P", "share": 50}, "added_cations_1e14_per_cm2": {"P": 3.63, "W": 3.63}, "method": "Learned potentials made this structure. NEP89 quenched the two films, and PET-MAD relaxed them, and then, with every mass set to 25 u, melted the middle of the stack at 5000 K, held it at 3200 K for 4.5 ps, cooled it to 1400 K in 9 ps and then to 100 K, and relaxed it. r²SCAN at 500 eV (PAW, Γ point, dipole correction) then relaxed it for up to 12 steps, towards 0.12 eV/Å. Atoms tagged 0 stayed where the potentials put them, and those tagged 2 moved as one body. The undoped stacks' and crystalline oxides' values were calculated beforehand in the DFT code, with the same PAW files. A threshold shift is the vacuum step of a blank, which is the same stack with a layer of HfO₂, less this stack's. In trials with P alone, no chain of bonds joined the silica to the hafnia in 3 of 16 cells. The shift of such a cell is that of two separate faces with the oxide between them, and not of a bonded gate stack.", "check_against_measurements": "This method missed its check: for six elements, differences between mean shifts were 0.32 V off, where 0.25 was allowed and predicting no change gives 0.44. That supports a large change's direction, and not its size. The other quantities are unchecked. No measured shift was compared for P. No measured shift was compared for W.", "limits": "There is no silicon channel, gate metal or fixed charge, and the layer was put at the interface by hand. The potentials have no explicit long-range electrostatics. PET-MAD's energies favour large dipoles more than r²SCAN's do, so it probably exaggerates differences between layers. The slab's free faces can set its gap. The melt's height is fixed by an assumed volume for each oxide, which the added thickness mostly repeats.", "note": "This is one small glass. Its step scatters from glass to glass by 0.6 to 1.2 V, depending on the layer, so only the mean of many is a prediction. A state's shares are as the DFT code divides it among the atoms, and another division would give other shares.", "zero_of_the_shifts": "The blank only adds HfO₂ to HfO₂, which should shift nothing, yet its vacuum step lies 0.26 ± 0.05 V from that of the stack with no layer, for an unknown cause. So the zero of these shifts is unsure by about that much, and those from the blank were mostly more negative than the measured ones.", "threshold_shift_of_all_cells_V": {"mean": -0.335, "standard_error": 0.097, "cells": 124, "mean_from_the_stack_with_no_layer": -0.058}, "r2SCAN": {"vacuum_step_hafnia_less_silica_eV": -2.089, "slab_gap_eV": 2.097, "highest_filled_state_shares": {"O": 0.96, "Si": 0.03, "Hf": 0.0, "P": 0.0, "W": 0.01}, "lowest_empty_state_shares": {"O": 0.39, "Si": 0.01, "Hf": 0.0, "P": 0.02, "W": 0.57}, "threshold_shift_V": 1.034, "largest_force_left_eV_per_angstrom": 1.138, "dopants": {"P": {"effective_coordination_number": 3.93, "oxygen_bond_angstrom": 1.538, "share_of_its_oxygens_on_Si": 0.13, "share_of_its_oxygens_on_Hf": 0.67}, "W": {"effective_coordination_number": 4.86, "oxygen_bond_angstrom": 1.866, "share_of_its_oxygens_on_Si": 0.38, "share_of_its_oxygens_on_Hf": 0.38}}, "Si_O_Si_bridges": 44, "oxygens_on_one_Si": 9, "O_O_bonds": 0}, "structure_from_the_learned_potentials": {"cell_angstrom": [10.5, 10.5, 31.0], "elements": "O Si O O O Si Si Si Si O O Si O O Si O O Si O O O Si O O O O O Si Si Si O O O O O Si O Si O Si O O O Si Si O O O Si Si O O Si O Si O O O O O O Si O O Si O O O O O O Si Hf O O Hf O Hf O Hf O O Hf O Hf O O O O O Hf Hf Hf O O Hf O O O Hf O Hf O Hf O O O O Hf Hf Hf Hf O Hf O O O Hf O O O O O Hf O Hf O O O O Hf O O O O Hf O O O O O Hf O O P W O O O O O O W O O O O O O O O P O O O O O O W P P O W O", "tags": "000101101000011110101101111000110100010111000001100111101000011001010111222211211122221111112221221122221111221112222112212122111112211121222211111111111111111111111111111111", "positions_angstrom": [[9.705, 2.914, 5.501], [5.353, 4.503, 6.912], [2.316, 9.972, 6.026], [6.336, 3.167, 10.517], [0.91, 6.389, 7.842], [0.859, 5.33, 13.335], [5.612, 8.997, 11.179], [0.956, 6.766, 6.243], [2.554, 8.543, 11.078], [6.154, 0.969, 8.108], [7.594, 1.298, 5.939], [10.492, 2.656, 8.652], [0.578, 3.699, 7.556], [8.078, 7.621, 13.272], [4.11, 2.644, 11.008], [1.783, 7.389, 10.244], [2.106, 9.976, 10.428], [9.18, 1.547, 6.278], [5.352, 10.388, 10.439], [6.654, 5.392, 6.533], [6.487, 4.345, 18.124], [2.3, 8.272, 14.195], [1.204, 1.643, 9.03], [8.977, 8.985, 15.314], [10.487, 6.685, 12.988], [5.001, 1.912, 12.152], [0.147, 4.082, 12.604], [7.882, 5.614, 7.538], [3.874, 9.891, 6.563], [2.011, 6.292, 9.028], [2.514, 2.848, 11.46], [6.544, 5.975, 10.377], [5.508, 2.968, 6.395], [2.245, 5.418, 12.466], [10.183, 0.298, 5.928], [0.75, 9.684, 6.492], [4.953, 0.424, 5.86], [7.606, 7.112, 9.856], [9.308, 1.839, 7.876], [2.658, 4.472, 11.239], [9.976, 10.486, 10.076], [4.283, 4.328, 11.026], [0.666, 5.363, 5.419], [6.073, 1.426, 6.542], [3.725, 6.947, 6.725], [9.153, 5.271, 6.694], [5.13, 4.514, 8.533], [2.011, 4.892, 9.804], [9.876, 3.062, 11.667], [10.303, 4.247, 6.235], [4.221, 5.457, 6.268], [10.07, 3.29, 10.074], [0.966, 0.09, 9.433], [6.825, 8.45, 10.267], [6.311, 4.53, 9.66], [3.804, 10.355, 8.127], [10.186, 1.519, 12.144], [2.442, 7.147, 5.789], [4.506, 8.368, 6.488], [0.769, 9.697, 8.125], [0.193, 8.203, 6.026], [9.375, 7.609, 12.262], [5.035, 7.562, 16.281], [7.91, 7.113, 8.189], [4.909, 0.551, 9.076], [2.491, 6.791, 14.656], [7.689, 4.542, 8.759], [4.148, 1.9, 9.588], [3.37, 6.848, 8.321], [4.167, 8.26, 11.116], [8.972, 7.077, 10.774], [9.422, 0.205, 11.557], [0.803, 6.559, 25.142], [0.794, 2.557, 23.574], [0.802, 5.082, 23.758], [4.301, 1.305, 25.154], [1.391, 1.296, 19.663], [9.715, 8.766, 18.719], [2.552, 5.408, 25.574], [0.799, 2.42, 21.454], [4.287, 3.52, 19.917], [5.004, 8.48, 19.79], [6.05, 3.968, 24.048], [6.052, 0.157, 25.581], [0.799, 1.302, 25.154], [7.798, 10.336, 23.76], [6.124, 8.922, 21.946], [2.631, 3.695, 21.841], [2.529, 8.998, 21.778], [4.158, 9.683, 16.981], [5.945, 4.902, 20.206], [4.309, 2.218, 21.5], [7.801, 6.558, 25.145], [4.297, 7.806, 23.567], [0.801, 10.337, 23.753], [9.535, 5.118, 20.217], [2.549, 2.599, 25.528], [7.796, 2.558, 23.568], [9.73, 1.222, 21.641], [6.141, 10.119, 20.266], [6.053, 7.848, 25.522], [7.8, 1.307, 25.152], [4.302, 10.333, 23.765], [2.551, 3.967, 24.052], [0.962, 4.912, 14.926], [6.158, 1.165, 21.6], [0.536, 9.406, 20.124], [8.528, 10.295, 17.664], [6.05, 9.22, 24.05], [9.55, 9.223, 24.038], [3.992, 7.875, 18.116], [2.648, 4.755, 19.909], [9.465, 3.731, 21.885], [4.301, 6.553, 25.149], [2.544, 7.851, 25.519], [9.543, 2.603, 25.53], [7.796, 7.808, 23.559], [0.605, 7.742, 21.43], [9.605, 6.332, 21.838], [9.552, 5.413, 25.572], [4.3, 5.082, 23.759], [2.734, 9.19, 19.004], [9.551, 7.854, 25.509], [4.248, 7.49, 21.394], [4.297, 2.554, 23.569], [2.549, 9.219, 24.044], [9.09, 4.466, 18.076], [2.456, 1.13, 21.866], [4.307, 6.107, 19.452], [3.716, 9.089, 14.59], [7.832, 7.54, 21.482], [9.552, 0.159, 25.57], [6.051, 5.407, 25.573], [7.69, 5.991, 20.085], [5.827, 6.361, 21.661], [8.031, 2.149, 21.542], [2.546, 0.156, 25.573], [2.396, 6.473, 21.09], [7.8, 5.086, 23.757], [0.803, 7.808, 23.556], [6.048, 2.599, 25.523], [9.549, 3.97, 24.053], [6.008, 3.691, 21.863], [9.448, 8.813, 22.003], [4.718, 8.973, 15.778], [6.893, 2.207, 12.127], [0.759, 4.006, 20.083], [6.163, 0.43, 18.258], [6.082, 9.585, 15.309], [2.101, 8.587, 12.636], [7.89, 8.746, 19.803], [10.044, 7.553, 16.935], [7.485, 9.219, 14.103], [0.296, 9.789, 17.107], [8.096, 0.257, 13.795], [7.936, 0.891, 19.795], [0.91, 8.808, 14.923], [6.152, 9.202, 12.708], [2.073, 4.67, 17.869], [2.465, 7.062, 17.201], [3.777, 4.77, 15.817], [7.829, 3.692, 18.308], [7.853, 3.448, 19.889], [10.335, 6.985, 19.582], [4.152, 0.478, 20.232], [9.682, 9.236, 12.246], [7.84, 0.734, 11.448], [7.897, 2.245, 17.633], [2.292, 5.464, 16.218], [10.355, 8.782, 16.064], [7.629, 0.808, 18.278], [6.871, 2.492, 13.801], [2.298, 10.392, 20.296], [8.317, 3.41, 11.921]]}, "structure_after_r2SCAN": {"cell_angstrom": [10.5, 10.5, 31.0], "elements": "O Si O O O Si Si Si Si O O Si O O Si O O Si O O O Si O O O O O Si Si Si O O O O O Si O Si O Si O O O Si Si O O O Si Si O O Si O Si O O O O O O Si O O Si O O O O O O Si Hf O O Hf O Hf O Hf O O Hf O Hf O O O O O Hf Hf Hf O O Hf O O O Hf O Hf O Hf O O O O Hf Hf Hf Hf O Hf O O O Hf O O O O O Hf O Hf O O O O Hf O O O O Hf O O O O O Hf O O P W O O O O O O W O O O O O O O O P O O O O O O W P P O W O", "tags": "000101101000011110101101111000110100010111000001100111101000011001010111222211211122221111112221221122221111221112222112212122111112211121222211111111111111111111111111111111", "positions_angstrom": [[9.705, 2.914, 5.501], [5.353, 4.503, 6.912], [2.316, 9.972, 6.026], [6.392, 3.215, 10.642], [0.91, 6.389, 7.842], [0.848, 5.5, 13.301], [5.448, 8.937, 11.042], [0.956, 6.766, 6.243], [2.434, 8.558, 11.038], [6.154, 0.969, 8.108], [7.594, 1.298, 5.939], [10.492, 2.656, 8.652], [0.578, 3.699, 7.556], [7.908, 7.631, 13.461], [4.093, 2.635, 11.024], [1.692, 7.403, 10.201], [2.156, 10.006, 10.374], [9.18, 1.547, 6.278], [5.212, 10.385, 10.466], [6.654, 5.392, 6.533], [5.772, 4.62, 17.952], [1.962, 8.27, 14.078], [1.204, 1.643, 9.03], [8.855, 9.606, 15.018], [10.302, 6.746, 12.877], [4.973, 1.88, 12.167], [0.227, 4.231, 12.428], [7.882, 5.614, 7.538], [3.874, 9.891, 6.563], [2.011, 6.292, 9.028], [2.492, 2.835, 11.466], [6.501, 5.963, 10.37], [5.508, 2.968, 6.395], [2.264, 5.481, 12.434], [10.183, 0.298, 5.928], [0.75, 9.684, 6.492], [4.953, 0.424, 5.86], [7.485, 7.134, 9.802], [9.308, 1.839, 7.876], [2.632, 4.459, 11.245], [10.045, 10.359, 10.187], [4.259, 4.313, 11.043], [0.666, 5.363, 5.419], [6.073, 1.426, 6.542], [3.725, 6.947, 6.725], [9.153, 5.271, 6.694], [5.13, 4.514, 8.533], [2.017, 4.892, 9.798], [9.89, 3.107, 11.677], [10.303, 4.247, 6.235], [4.221, 5.457, 6.268], [10.005, 3.264, 10.059], [0.968, 0.09, 9.432], [6.564, 8.426, 10.022], [6.314, 4.499, 9.677], [3.804, 10.355, 8.127], [10.196, 1.547, 12.148], [2.442, 7.147, 5.789], [4.506, 8.368, 6.488], [0.769, 9.697, 8.125], [0.193, 8.203, 6.026], [9.11, 7.672, 12.337], [4.684, 7.477, 16.424], [7.91, 7.113, 8.189], [4.909, 0.551, 9.076], [1.757, 6.726, 14.414], [7.689, 4.542, 8.759], [4.188, 1.93, 9.584], [3.37, 6.848, 8.321], [4.024, 8.201, 11.164], [8.762, 7.262, 10.814], [9.301, 0.323, 11.529], [0.096, 6.837, 24.965], [0.088, 2.835, 23.396], [0.096, 5.36, 23.581], [3.594, 1.583, 24.977], [0.712, 1.57, 19.464], [9.074, 9.049, 18.498], [1.845, 5.686, 25.397], [0.086, 2.676, 21.28], [3.604, 3.784, 19.788], [4.322, 8.748, 19.625], [5.343, 4.246, 23.871], [5.346, 0.435, 25.403], [0.092, 1.58, 24.976], [7.092, 10.614, 23.582], [5.432, 9.204, 21.758], [1.926, 3.959, 21.688], [1.856, 9.297, 21.562], [3.823, 9.698, 16.629], [5.252, 5.174, 20.042], [3.624, 2.469, 21.337], [7.094, 6.836, 24.967], [3.59, 8.084, 23.389], [0.094, 10.615, 23.575], [8.828, 5.391, 20.037], [1.842, 2.877, 25.351], [7.089, 2.836, 23.391], [9.022, 1.503, 21.478], [5.466, 10.397, 20.065], [5.346, 8.126, 25.344], [7.093, 1.585, 24.975], [3.595, 10.611, 23.588], [1.844, 4.244, 23.875], [0.68, 4.767, 14.84], [5.468, 1.426, 21.419], [-0.109, 9.665, 19.914], [7.966, 10.625, 17.474], [5.344, 9.498, 23.872], [8.843, 9.501, 23.861], [3.358, 8.102, 17.961], [1.96, 5.011, 19.83], [8.741, 4.014, 21.706], [3.594, 6.831, 24.972], [1.838, 8.129, 25.342], [8.836, 2.88, 25.353], [7.09, 8.086, 23.382], [-0.094, 8.018, 21.253], [8.922, 6.617, 21.646], [8.845, 5.691, 25.395], [3.593, 5.36, 23.582], [2.115, 9.56, 18.695], [8.844, 8.131, 25.332], [3.565, 7.766, 21.236], [3.59, 2.832, 23.392], [1.842, 9.497, 23.867], [8.373, 4.76, 17.9], [1.755, 1.397, 21.663], [3.597, 6.373, 19.337], [3.566, 8.657, 14.411], [7.142, 7.836, 21.298], [8.845, 0.436, 25.393], [5.344, 5.685, 25.395], [6.986, 6.28, 19.932], [5.126, 6.623, 21.506], [7.318, 2.436, 21.364], [1.839, 0.434, 25.396], [1.693, 6.763, 20.96], [7.093, 5.363, 23.58], [0.096, 8.085, 23.378], [5.341, 2.877, 25.346], [8.842, 4.248, 23.876], [5.338, 3.953, 21.694], [8.759, 9.102, 21.814], [4.504, 8.773, 15.646], [6.828, 2.328, 12.365], [0.055, 4.29, 19.946], [5.548, 0.636, 18.031], [5.922, 9.24, 15.175], [1.81, 8.68, 12.542], [7.229, 9.034, 19.613], [9.502, 7.929, 16.68], [7.299, 9.408, 13.9], [-0.124, 10.11, 17.04], [7.29, 0.659, 13.644], [7.254, 1.192, 19.602], [0.788, 9.057, 14.955], [6.09, 9.116, 12.534], [1.495, 4.754, 17.816], [1.925, 7.188, 16.957], [3.353, 4.931, 15.839], [7.117, 3.977, 18.125], [7.144, 3.735, 19.708], [9.635, 7.27, 19.385], [3.483, 0.77, 20.041], [9.16, 9.385, 12.41], [7.817, 0.908, 11.333], [7.206, 2.535, 17.448], [1.8, 5.475, 16.179], [10.064, 9.155, 15.926], [6.991, 1.083, 18.08], [6.578, 3.129, 13.87], [1.636, 10.663, 20.064], [8.374, 3.392, 12.118]]}, "run_times": ["melt and quench of 2 cells with the learned potential PET-MAD, 64 runs (174 atoms): 2,220 to 6,675 s each on 4 vCPUs (AMD EPYC, Intel Xeon).", "r²SCAN relaxation, 128 runs (174 atoms): 137 to 687 s each on 16 vCPUs (AMD EPYC, Intel Xeon).", "HSE06 single point, 4 runs (174 atoms): 412 to 804 s each on 16 vCPUs (AMD EPYC, Intel Xeon)."]}